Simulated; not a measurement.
{"pair": "N–Ru", "atomic_numbers": [7, 44], "series": ["Short-range repulsion between N and another atom", "Short-range repulsion between Ru and another atom"], "about": "The energy of two neutral atoms as they're pushed together, over that of the separate atoms in the same method. It sets how an ion scatters and slows in plasma etching, sputtering and implantation. Each value is that of the lowest electronic state found with the nuclei at rest. A real collision can be too fast to stay in that state, and can eject electrons, and in a solid the neighbours change the last few eV.", "method": "All-electron calculations in PySCF, spin-unrestricted, with scalar relativity (spin-free X2C), Gaussian nuclei, density fitting and no spin–orbit coupling. The basis is Dyall's uncontracted all-electron triple-zeta one, to which we added even-tempered diffuse functions, and d and f functions in its gaps. It has no counterpoise correction. Of the functionals, r²SCAN is the main one, and only ωB97M-V has a term for dispersion.", "search": "At each distance r²SCAN searched the spins and the numbers of filled σ, π, δ and φ orbitals, in the like double-zeta basis, with real orbitals and the symmetry C2v. It moved one electron at a time, tried the neighbouring distances' configurations and orbitals, and tried opposite spins on the two atoms. The other methods ranked up to twelve of its configurations within 2 eV of its lowest, in that basis. Its own lowest few and each of theirs were then run in the triple-zeta basis, where each method gives its lowest. They all start from r²SCAN's orbitals, so they can miss a state that it puts higher or lacks, as where Hartree–Fock would part the two spins further, or slide into another of the same symmetry. No solution's stability was tested, so one may be a saddle point, and too high. For each free atom, up to eight within 2 eV were run in every method. A d-block atom was also run from every high-spin filling of its s and d orbitals, and of their hybrids. Under about 100 eV, Hartree–Fock then made a like search of its own for the pair, and gives the lower of its two results. MP2 and CCSD(T) weren't run on that search's states.", "correlated_methods": "CCSD(T) is unrestricted MP2 in the triple-zeta basis, plus the difference between CCSD(T) and MP2 in the double-zeta one, without its highest empty orbitals. For the pair it's the lowest over the configurations that are lowest in r²SCAN, ωB97M-V or MP2. A run with an amplitude over 0.6 has broken down, and isn't counted, for the pair or for an atom. CCSD(T) also needs the same Hartree–Fock determinant in both bases. So under 100 eV it isn't given where a jump in the difference between their MP2 correlation energies suggests otherwise, as at about 0.2% of points. MP2 and CCSD(T) correlate the outer 21 of the 51 electrons, and are given only at distances where a gap still lies between those and the rest. In MP2 tests of four heavy pairs that freeze shallow shells, that raised the repulsion by up to 4% at 20 to 110 eV, and by up to 16% at a few eV.", "formulas": "ZBL, Kr–C and Molière aren't calculations of this pair. They're the general screened Coulomb formulas that simulators of sputtering and implantation use, with the last two on Firsov's screening length, as in SDTrimSP's manual (Mutzke et al., report IPP 2019-02).", "numerical_checks": "A sample of 89 pairs was searched again, about twice as widely. Atoms with open d shells are the hardest to search, and there is one such atom in 39 of those pairs, and two in 14. Of the sample's 1845 distances, the second search was over 0.05 eV lower at 5 (at worst by 0.08 eV, for Mg–La at 2.2 Å, or 4% of its energy of 2.11 eV), and the first at 4 (at worst by 0.12 eV, for Br–Zr at 2 Å, or 7.1% of its energy of -1.67 eV). At 24 test geometries of 12 pairs, a much finer grid, exact integrals on the same density, and dropping fewer nearly dependent functions each moved r²SCAN's repulsion by at most 0.004 eV, and at most 0.7%.", "lab_check": "This sort of pair hasn't been checked against measurements, which we have only for pairs of noble gases. Pairs of noble gases missed our check against 26 curves of 14 pairs, which were fitted to the scattering of fast beams between 1954 and 1974, and mostly come from one review (Leonas, Sov. Phys. Usp. 15, 266 (1973)). At the middles of those curves, from 0.4 to 78 eV, r²SCAN's closest approach is off by a mean 5.4% (the mark was 5%, the signed mean is +3.7% and the worst 13%), CCSD(T)'s by 5.4% and the ZBL formula's by 9.7%. In its changes between pairs, of a mean 0.61 Å, r²SCAN is off by 21% (the mark was a third), with the right sign in 219 of the 222 over 0.1 Å.", "doubts": ["Some of these results are doubtful; see the notes after them."], "free_atoms_in_r²SCAN": {"N": {"spin": 3, "highest_filled_level_eV": -8.89}, "Ru": {"spin": 4, "highest_filled_level_eV": -4.29}}, "energies_eV": [{"distance_Å": 0.15, "r²SCAN": 10108.3, "LDA": 10098.7, "PBE0": 10106.2, "ωB97M-V": 10108.2, "Hartree–Fock": 10111.7, "MP2": 10108.7, "CCSD(T)": 10109.5, "ZBL": 10290.6, "Kr–C": 10163.8, "Molière": 9753.2}, {"distance_Å": 0.2, "r²SCAN": 5947.6, "LDA": 5937.2, "PBE0": 5946.7, "ωB97M-V": 5948.3, "Hartree–Fock": 5958.0, "MP2": 5952.7, "CCSD(T)": 5953.9, "ZBL": 5917.7, "Kr–C": 5870.9, "Molière": 5679.2}, {"distance_Å": 0.25, "r²SCAN": 3741.3, "LDA": 3732.6, "PBE0": 3740.4, "ωB97M-V": 3741.7, "Hartree–Fock": 3749.3, "MP2": 3745.1, "CCSD(T)": 3746.0, "ZBL": 3695.6, "Kr–C": 3699.1, "Molière": 3639.4}, {"distance_Å": 0.3, "r²SCAN": 2444.6, "LDA": 2437.3, "PBE0": 2443.8, "ωB97M-V": 2444.6, "Hartree–Fock": 2450.5, "MP2": 2446.5, "CCSD(T)": 2447.3, "ZBL": 2439.5, "Kr–C": 2465.4, "Molière": 2488.7}, {"distance_Å": 0.35, "r²SCAN": 1658.2, "LDA": 1651.7, "PBE0": 1657.6, "ωB97M-V": 1658.3, "Hartree–Fock": 1663.2, "MP2": 1659.3, "CCSD(T)": 1660.0, "ZBL": 1677.6, "Kr–C": 1709.5, "Molière": 1781.6}, {"distance_Å": 0.4, "r²SCAN": 1166.3, "LDA": 1160.3, "PBE0": 1165.8, "ωB97M-V": 1166.4, "Hartree–Fock": 1170.9, "MP2": 1167.2, "CCSD(T)": 1167.9, "ZBL": 1191.2, "Kr–C": 1221.2, "Molière": 1318.5}, {"distance_Å": 0.45, "r²SCAN": 846.6, "LDA": 841.1, "PBE0": 846.1, "ωB97M-V": 846.7, "Hartree–Fock": 851.0, "MP2": 847.5, "CCSD(T)": 848.1, "ZBL": 868.0, "Kr–C": 893.3, "Molière": 999.8}, {"distance_Å": 0.5, "r²SCAN": 628.5, "LDA": 623.4, "PBE0": 628.1, "ωB97M-V": 628.6, "Hartree–Fock": 632.8, "MP2": 629.4, "CCSD(T)": 629.9, "ZBL": 646.1, "Kr–C": 666.4, "Molière": 772.2}, {"distance_Å": 0.6, "r²SCAN": 351.6, "LDA": 347.3, "PBE0": 351.2, "ωB97M-V": 351.8, "Hartree–Fock": 356.1, "MP2": 352.0, "CCSD(T)": 352.8, "ZBL": 376.5, "Kr–C": 388.7, "Molière": 478.9}, {"distance_Å": 0.7, "r²SCAN": 191.5, "LDA": 188.0, "PBE0": 191.1, "ωB97M-V": 191.4, "Hartree–Fock": 195.3, "MP2": 191.4, "CCSD(T)": 192.2, "ZBL": 231.1, "Kr–C": 238.2, "Molière": 307.7}, {"distance_Å": 0.8, "r²SCAN": 102.6, "LDA": 99.53, "PBE0": 102.2, "ωB97M-V": 102.3, "Hartree–Fock": 106.0, "MP2": 102.2, "CCSD(T)": 103.0, "ZBL": 147.4, "Kr–C": 151.7, "Molière": 202.4}, {"distance_Å": 0.9, "r²SCAN": 54.07, "LDA": 51.26, "PBE0": 53.71, "ωB97M-V": 53.67, "Hartree–Fock": 57.57, "MP2": 53.5, "CCSD(T)": 54.35, "ZBL": 96.81, "Kr–C": 99.55, "Molière": 135.5}, {"distance_Å": 1.0, "r²SCAN": 27.24, "LDA": 24.55, "PBE0": 26.93, "ωB97M-V": 26.81, "Hartree–Fock": 31.06, "MP2": 26.56, "CCSD(T)": 27.46, "ZBL": 65.13, "Kr–C": 66.85, "Molière": 91.86}, {"distance_Å": 1.1, "r²SCAN": 12.13, "LDA": 9.468, "PBE0": 11.89, "ωB97M-V": 11.71, "Hartree–Fock": 16.41, "MP2": 11.31, "CCSD(T)": 12.3, "ZBL": 44.69, "Kr–C": 45.72, "Molière": 62.93}, {"distance_Å": 1.2, "r²SCAN": 3.537, "LDA": 0.87, "PBE0": 3.386, "ωB97M-V": 3.182, "Hartree–Fock": 8.372, "MP2": 2.53, "CCSD(T)": 3.664, "ZBL": 31.19, "Kr–C": 31.73, "Molière": 43.47}, {"distance_Å": 1.3, "r²SCAN": -1.223, "LDA": -3.902, "PBE0": -1.273, "ωB97M-V": -1.482, "Hartree–Fock": 4.171, "MP2": -2.514, "CCSD(T)": -1.16, "ZBL": 22.11, "Kr–C": 22.27, "Molière": 30.24}, {"distance_Å": 1.4, "r²SCAN": -3.631, "LDA": -6.313, "PBE0": -3.574, "ωB97M-V": -3.772, "Hartree–Fock": 2.3, "MP2": -5.292, "CCSD(T)": -3.649, "ZBL": 15.89, "Kr–C": 15.78, "Molière": 21.17}], "closest_approach": {"about": "The turning point of a head-on collision with that energy in the centre-of-mass frame, by interpolating each method's energies.", "values": [{"energy_eV": 1, "distance_Å": {"r²SCAN": 1.245, "LDA": 1.198, "PBE0": 1.243, "ωB97M-V": 1.239, "MP2": 1.225, "CCSD(T)": 1.247, "ZBL": 2.411, "Kr–C": 2.262, "Molière": 2.303}, "formulas'_errors_in_%_of_r²SCAN's_distance": {"ZBL": 93.6, "Kr–C": 81.6, "Molière": 85.0}, "of_the_methods_but_Hartree–Fock": {"spread_in_%_of_r²SCAN's_distance": 4.0, "against_ZBL": "all stop the atoms closer together"}}, {"energy_eV": 3, "distance_Å": {"r²SCAN": 1.209, "LDA": 1.169, "PBE0": 1.206, "ωB97M-V": 1.203, "Hartree–Fock": 1.353, "MP2": 1.193, "CCSD(T)": 1.211, "ZBL": 1.97, "Kr–C": 1.909, "Molière": 1.97}, "formulas'_errors_in_%_of_r²SCAN's_distance": {"ZBL": 63.0, "Kr–C": 57.9, "Molière": 63.0}, "of_the_methods_but_Hartree–Fock": {"spread_in_%_of_r²SCAN's_distance": 3.4, "against_ZBL": "all stop the atoms closer together"}}, {"energy_eV": 10, "distance_Å": {"r²SCAN": 1.12, "LDA": 1.095, "PBE0": 1.118, "ωB97M-V": 1.116, "Hartree–Fock": 1.174, "MP2": 1.112, "CCSD(T)": 1.122, "ZBL": 1.547, "Kr–C": 1.536, "Molière": 1.615}, "formulas'_errors_in_%_of_r²SCAN's_distance": {"ZBL": 38.1, "Kr–C": 37.1, "Molière": 44.2}, "of_the_methods_but_Hartree–Fock": {"spread_in_%_of_r²SCAN's_distance": 2.3, "against_ZBL": "all stop the atoms closer together"}}, {"energy_eV": 30, "distance_Å": {"r²SCAN": 0.987, "LDA": 0.974, "PBE0": 0.985, "ωB97M-V": 0.985, "Hartree–Fock": 1.006, "MP2": 0.984, "CCSD(T)": 0.988, "ZBL": 1.211, "Kr–C": 1.216, "Molière": 1.302}, "formulas'_errors_in_%_of_r²SCAN's_distance": {"ZBL": 22.8, "Kr–C": 23.2, "Molière": 32.0}, "of_the_methods_but_Hartree–Fock": {"spread_in_%_of_r²SCAN's_distance": 1.3, "against_ZBL": "all stop the atoms closer together"}}, {"energy_eV": 100, "distance_Å": {"r²SCAN": 0.804, "LDA": 0.799, "PBE0": 0.803, "ωB97M-V": 0.804, "Hartree–Fock": 0.81, "MP2": 0.803, "CCSD(T)": 0.805, "ZBL": 0.892, "Kr–C": 0.899, "Molière": 0.978}, "formulas'_errors_in_%_of_r²SCAN's_distance": {"ZBL": 10.9, "Kr–C": 11.8, "Molière": 21.6}, "of_the_methods_but_Hartree–Fock": {"spread_in_%_of_r²SCAN's_distance": 0.7, "against_ZBL": "all stop the atoms closer together"}}, {"energy_eV": 300, "distance_Å": {"r²SCAN": 0.627, "LDA": 0.624, "PBE0": 0.626, "ωB97M-V": 0.627, "Hartree–Fock": 0.629, "MP2": 0.627, "CCSD(T)": 0.627, "ZBL": 0.645, "Kr–C": 0.652, "Molière": 0.706}, "formulas'_errors_in_%_of_r²SCAN's_distance": {"ZBL": 3.0, "Kr–C": 4.0, "Molière": 12.7}, "of_the_methods_but_Hartree–Fock": {"spread_in_%_of_r²SCAN's_distance": 0.5, "against_ZBL": "all stop the atoms closer together"}}, {"energy_eV": 1000, "distance_Å": {"r²SCAN": 0.4235, "LDA": 0.4226, "PBE0": 0.4234, "ωB97M-V": 0.4235, "Hartree–Fock": 0.4242, "MP2": 0.4236, "CCSD(T)": 0.4237, "ZBL": 0.4272, "Kr–C": 0.4316, "Molière": 0.45}, "formulas'_errors_in_%_of_r²SCAN's_distance": {"ZBL": 0.9, "Kr–C": 1.9, "Molière": 6.3}, "of_the_methods_but_Hartree–Fock": {"spread_in_%_of_r²SCAN's_distance": 0.3, "against_ZBL": "all stop the atoms closer together"}}, {"energy_eV": 3000, "distance_Å": {"r²SCAN": 0.2754, "LDA": 0.2751, "PBE0": 0.2754, "ωB97M-V": 0.2754, "Hartree–Fock": 0.2757, "MP2": 0.2755, "CCSD(T)": 0.2755, "ZBL": 0.2744, "Kr–C": 0.2751, "Molière": 0.2745}, "formulas'_errors_in_%_of_r²SCAN's_distance": {"ZBL": -0.4, "Kr–C": -0.1, "Molière": -0.3}, "of_the_methods_but_Hartree–Fock": {"spread_in_%_of_r²SCAN's_distance": 0.2, "against_ZBL": "all stop the atoms farther apart"}}]}, "momentum_transfer_cross_section": {"about": "The classical scattering integral of 1 − cos θ over the impact area, at that energy in the centre-of-mass frame, by our own quadrature. A calculated curve counts only where it's positive, so the pair's attraction is left out. The nuclear stopping is the energy that the moving atom loses to one at rest, integrated over the impact area, and so is that area times half its loss in a head-on collision. It's for the elements' mean masses, and leaves out electronic stopping.", "values": [{"energy_eV": 100, "area_Å²": {"r²SCAN": 2.35, "LDA": 2.31, "PBE0": 2.34, "ωB97M-V": 2.34, "MP2": 2.34, "CCSD(T)": 2.35, "ZBL": 3.04, "Kr–C": 3.09, "Molière": 3.62}, "formulas'_errors_in_%_of_r²SCAN's_area": {"ZBL": 29.5, "Kr–C": 31.6, "Molière": 54.4}, "nuclear_stopping": {"N on Ru": {"energy_in_the_laboratory_eV": 114, "eV_Å²": {"r²SCAN": 57.1, "ZBL": 73.9}}, "Ru on N": {"energy_in_the_laboratory_eV": 822, "eV_Å²": {"r²SCAN": 412.0, "ZBL": 534.0}}}}, {"energy_eV": 300, "area_Å²": {"r²SCAN": 1.49, "LDA": 1.48, "PBE0": 1.49, "ωB97M-V": 1.49, "MP2": 1.49, "CCSD(T)": 1.49, "ZBL": 1.65, "Kr–C": 1.68, "Molière": 2.0}, "formulas'_errors_in_%_of_r²SCAN's_area": {"ZBL": 11.0, "Kr–C": 13.2, "Molière": 34.1}, "nuclear_stopping": {"N on Ru": {"energy_in_the_laboratory_eV": 342, "eV_Å²": {"r²SCAN": 109.0, "ZBL": 121.0}}, "Ru on N": {"energy_in_the_laboratory_eV": 2465, "eV_Å²": {"r²SCAN": 785.0, "ZBL": 871.0}}}}, {"energy_eV": 1000, "area_Å²": {"r²SCAN": 0.752, "LDA": 0.749, "PBE0": 0.752, "ωB97M-V": 0.752, "MP2": 0.753, "CCSD(T)": 0.753, "ZBL": 0.763, "Kr–C": 0.779, "Molière": 0.883}, "formulas'_errors_in_%_of_r²SCAN's_area": {"ZBL": 1.4, "Kr–C": 3.6, "Molière": 17.4}, "nuclear_stopping": {"N on Ru": {"energy_in_the_laboratory_eV": 1139, "eV_Å²": {"r²SCAN": 183.0, "ZBL": 186.0}}, "Ru on N": {"energy_in_the_laboratory_eV": 8216, "eV_Å²": {"r²SCAN": 1320.0, "ZBL": 1340.0}}}}, {"energy_eV": 3000, "area_Å²": {"r²SCAN": 0.336, "LDA": 0.335, "PBE0": 0.336, "ωB97M-V": 0.336, "MP2": 0.336, "CCSD(T)": 0.336, "ZBL": 0.336, "Kr–C": 0.341, "Molière": 0.355}, "formulas'_errors_in_%_of_r²SCAN's_area": {"ZBL": -0.1, "Kr–C": 1.3, "Molière": 5.7}, "nuclear_stopping": {"N on Ru": {"energy_in_the_laboratory_eV": 3416, "eV_Å²": {"r²SCAN": 245.0, "ZBL": 245.0}}, "Ru on N": {"energy_in_the_laboratory_eV": 24647, "eV_Å²": {"r²SCAN": 1770.0, "ZBL": 1770.0}}}}]}, "electronic_states": {"about": "In r²SCAN. The screening is the energy as a share of the bare nuclei's repulsion. The spin is the excess of electrons with one spin over those with the other, or 2S. Where S² is well over S(S + 1), the determinant mixes several spin states, and its spin needn't be the true ground state's. Other methods' spins are given where their lowest configuration's differs. A dipole is positive if the second atom's end is. The next configuration's energy is over the lowest's, and is given only where one that was run lies within 1 eV. It has to differ in its numbers of σ, π, δ or φ electrons, or of doubly filled orbitals.", "values": [{"distance_Å": 0.15, "screening": 0.342, "electrons": "21 σ, 22 π, 8 δ", "spin": 3, "S²": 3.75, "highest_filled_level_eV": -4.97, "dipole_D": 0.67, "spin_in_other_methods": {"LDA": 1, "ωB97M-V": 1}, "next_configuration_eV": 0.32, "starts_tried": 10}, {"distance_Å": 0.2, "screening": 0.268, "electrons": "23 σ, 20 π, 8 δ", "spin": 1, "S²": 0.75, "highest_filled_level_eV": -2.94, "dipole_D": -1.78, "next_configuration_eV": 0.38, "starts_tried": 7}, {"distance_Å": 0.25, "screening": 0.211, "electrons": "23 σ, 20 π, 8 δ", "spin": 1, "S²": 0.75, "highest_filled_level_eV": -3.0, "dipole_D": -1.54, "next_configuration_eV": 0.46, "starts_tried": 7}, {"distance_Å": 0.3, "screening": 0.165, "electrons": "23 σ, 20 π, 8 δ", "spin": 1, "S²": 0.75, "highest_filled_level_eV": -3.05, "dipole_D": -1.42, "next_configuration_eV": 0.32, "starts_tried": 6}, {"distance_Å": 0.35, "screening": 0.131, "electrons": "23 σ, 20 π, 8 δ", "spin": 1, "S²": 0.75, "highest_filled_level_eV": -3.07, "dipole_D": -1.34, "next_configuration_eV": 0.08, "starts_tried": 6}, {"distance_Å": 0.4, "screening": 0.105, "electrons": "22 σ, 21 π, 8 δ", "spin": 1, "S²": 0.76, "highest_filled_level_eV": -3.07, "dipole_D": 1.52, "next_configuration_eV": 0.19, "starts_tried": 9}, {"distance_Å": 0.45, "screening": 0.0859, "electrons": "22 σ, 21 π, 8 δ", "spin": 1, "S²": 0.77, "highest_filled_level_eV": -3.17, "dipole_D": 0.73, "next_configuration_eV": 0.39, "starts_tried": 11}, {"distance_Å": 0.5, "screening": 0.0709, "electrons": "22 σ, 21 π, 8 δ", "spin": 1, "S²": 0.77, "highest_filled_level_eV": -3.14, "dipole_D": 0.23, "next_configuration_eV": 0.36, "starts_tried": 11}, {"distance_Å": 0.6, "screening": 0.0476, "electrons": "23 σ, 20 π, 8 δ", "spin": 1, "S²": 0.75, "highest_filled_level_eV": -3.05, "dipole_D": -4.81, "starts_tried": 8}, {"distance_Å": 0.7, "screening": 0.0302, "electrons": "23 σ, 20 π, 8 δ", "spin": 1, "S²": 0.75, "highest_filled_level_eV": -3.19, "dipole_D": -3.73, "starts_tried": 6}, {"distance_Å": 0.8, "screening": 0.0185, "electrons": "23 σ, 20 π, 8 δ", "spin": 1, "S²": 0.75, "highest_filled_level_eV": -3.32, "dipole_D": -3.21, "starts_tried": 6}, {"distance_Å": 0.9, "screening": 0.011, "electrons": "23 σ, 20 π, 8 δ", "spin": 1, "S²": 0.75, "highest_filled_level_eV": -3.51, "dipole_D": -2.69, "starts_tried": 8}, {"distance_Å": 1.0, "screening": 0.00614, "electrons": "23 σ, 20 π, 8 δ", "spin": 1, "S²": 0.75, "highest_filled_level_eV": -3.75, "dipole_D": -2.07, "starts_tried": 11}, {"distance_Å": 1.1, "screening": 0.00301, "electrons": "23 σ, 20 π, 8 δ", "spin": 1, "S²": 0.75, "highest_filled_level_eV": -4.01, "dipole_D": -1.34, "starts_tried": 11}, {"distance_Å": 1.2, "screening": 0.000957, "electrons": "23 σ, 20 π, 8 δ", "spin": 1, "S²": 0.75, "highest_filled_level_eV": -4.28, "dipole_D": -0.58, "starts_tried": 25}, {"distance_Å": 1.3, "screening": -0.000358, "electrons": "23 σ, 20 π, 8 δ", "spin": 1, "S²": 0.75, "highest_filled_level_eV": -4.52, "dipole_D": 0.16, "starts_tried": 25}, {"distance_Å": 1.4, "screening": -0.00115, "electrons": "23 σ, 20 π, 8 δ", "spin": 1, "S²": 0.75, "highest_filled_level_eV": -4.72, "dipole_D": 0.86, "starts_tried": 28}]}, "convergence_with_the_basis": [{"distance_Å": 0.3, "r²SCAN_eV": {"double_zeta": 2453.9, "triple_zeta": 2444.6, "quadruple_zeta": 2443.7}, "triple_over_quadruple_in_%": 0.0}, {"distance_Å": 0.6, "r²SCAN_eV": {"double_zeta": 356.3, "triple_zeta": 351.6, "quadruple_zeta": 350.8}, "triple_over_quadruple_in_%": 0.2}, {"distance_Å": 1.0, "r²SCAN_eV": {"double_zeta": 28.56, "triple_zeta": 27.24, "quadruple_zeta": 27.03}, "triple_over_quadruple_in_%": 0.8}, {"distance_Å": 1.2, "r²SCAN_eV": {"double_zeta": 4.059, "triple_zeta": 3.537, "quadruple_zeta": 3.476}, "triple_over_quadruple_in_%": 1.8}], "against_VASP": {"about": "How close VASP's PAW files can come. These are other runs than those above: r²SCAN without spin and with Fermi smearing of 0.3 eV, for the pair and its atoms, so that both codes treat spin and occupations alike. The values are free energies. VASP had its PBE-made files, a cubic box of 11 Å and the stated cutoff. Its error is against PySCF with all electrons, and includes those of its frozen cores, its overlapping spheres, its cutoff and its box, and that of PySCF's basis. The box's reached 3.5% in tests with Cs, at 3 eV. VASP's error is given as a percentage only where the all-electron repulsion is over 3 eV. A null is a run that didn't converge or finish, as VASP's may not where its spheres overlap far.", "values": [{"distance_Å": 0.7, "all_electrons_eV": 187.1, "VASP_eV": {"N and Ru at 400 eV": 140.7, "N and Ru_pv at 400 eV": 206.9, "N_h_GW and Ru_sv_GW at 900 eV": 193.3}, "error_in_%": {"N and Ru at 400 eV": -24.8, "N and Ru_pv at 400 eV": 10.6, "N_h_GW and Ru_sv_GW at 900 eV": 3.3}}, {"distance_Å": 0.8, "all_electrons_eV": 98.13, "VASP_eV": {"N and Ru at 400 eV": 84.53, "N and Ru_pv at 400 eV": 119.0, "N_h_GW and Ru_sv_GW at 900 eV": 102.3}, "error_in_%": {"N and Ru at 400 eV": -13.9, "N and Ru_pv at 400 eV": 21.3, "N_h_GW and Ru_sv_GW at 900 eV": 4.3}}, {"distance_Å": 0.9, "all_electrons_eV": 49.59, "VASP_eV": {"N and Ru at 400 eV": 49.16, "N and Ru_pv at 400 eV": 65.29, "N_h_GW and Ru_sv_GW at 900 eV": 51.83}, "error_in_%": {"N and Ru at 400 eV": -0.9, "N and Ru_pv at 400 eV": 31.6, "N_h_GW and Ru_sv_GW at 900 eV": 4.5}}, {"distance_Å": 1.0, "all_electrons_eV": 22.77, "VASP_eV": {"N and Ru at 400 eV": 26.29, "N and Ru_pv at 400 eV": 32.91, "N_h_GW and Ru_sv_GW at 900 eV": 23.87}, "error_in_%": {"N and Ru at 400 eV": 15.5, "N and Ru_pv at 400 eV": 44.6, "N_h_GW and Ru_sv_GW at 900 eV": 4.9}}, {"distance_Å": 1.1, "all_electrons_eV": 7.64, "VASP_eV": {"N and Ru at 400 eV": 11.35, "N and Ru_pv at 400 eV": 13.56, "N_h_GW and Ru_sv_GW at 900 eV": 8.156}, "error_in_%": {"N and Ru at 400 eV": 48.5, "N and Ru_pv at 400 eV": 77.5, "N_h_GW and Ru_sv_GW at 900 eV": 6.8}}, {"distance_Å": 1.2, "all_electrons_eV": -0.962, "VASP_eV": {"N and Ru at 400 eV": 1.69, "N and Ru_pv at 400 eV": 2.145, "N_h_GW and Ru_sv_GW at 900 eV": -0.731}}, {"distance_Å": 1.3, "all_electrons_eV": -5.74, "VASP_eV": {"N and Ru at 400 eV": -4.222, "N and Ru_pv at 400 eV": -4.279, "N_h_GW and Ru_sv_GW at 900 eV": -5.631}}, {"distance_Å": 1.4, "all_electrons_eV": -8.175, "VASP_eV": {"N and Ru at 400 eV": -7.431, "N and Ru_pv at 400 eV": -7.551, "N_h_GW and Ru_sv_GW at 900 eV": -8.119}}, {"distance_Å": 1.5, "all_electrons_eV": -9.159, "VASP_eV": {"N and Ru at 400 eV": -8.818, "N and Ru_pv at 400 eV": -8.908, "N_h_GW and Ru_sv_GW at 900 eV": -9.126}}, {"distance_Å": 1.6, "all_electrons_eV": -9.268, "VASP_eV": {"N and Ru at 400 eV": -9.107, "N and Ru_pv at 400 eV": -9.17, "N_h_GW and Ru_sv_GW at 900 eV": -9.247}}, {"distance_Å": 1.8, "all_electrons_eV": -8.227, "VASP_eV": {"N and Ru at 400 eV": -8.184, "N and Ru_pv at 400 eV": -8.211, "N_h_GW and Ru_sv_GW at 900 eV": -8.217}}, {"distance_Å": 2.0, "all_electrons_eV": -6.664, "VASP_eV": {"N and Ru at 400 eV": -6.66, "N and Ru_pv at 400 eV": -6.662, "N_h_GW and Ru_sv_GW at 900 eV": -6.657}}]}, "notes_on_the_results": {"doubts": ["At 1.4 Å MP2 is over 1.5 eV and over 10% from CCSD(T), so its second order isn't enough there."]}, "run_times": ["a free atom's levels in PySCF, in r²SCAN and then Hartree–Fock, to choose its frozen core, 2 runs (1 atoms): 2 to 31 s each on 16 vCPUs (AMD EPYC).", "all-electron runs of a free atom in PySCF: a search of its configurations in r²SCAN, and then LDA, PBE0, ωB97M-V, Hartree–Fock, MP2 and CCSD(T), 2 runs (1 atoms): 7 to 129 s each on 16 vCPUs (AMD EPYC).", "all-electron runs of the pair at each distance in PySCF: a search of its configurations in r²SCAN, and then LDA, PBE0, ωB97M-V, Hartree–Fock, MP2 and CCSD(T) (2 atoms): 1,059 s on 32 vCPUs (AMD EPYC).", "a search of the pair's configurations, in all-electron Hartree–Fock in PySCF (2 atoms): 287 s on 16 vCPUs (AMD EPYC).", "all-electron runs of a free atom in PySCF, from each high-spin filling of its s and d orbitals: r²SCAN, LDA, PBE0, ωB97M-V, Hartree–Fock, MP2 and CCSD(T) (1 atoms): 512 s on 16 vCPUs (AMD EPYC).", "all-electron r²SCAN single points without spin in PySCF, of the pair and its atoms (2 atoms): 116 s on 16 vCPUs (Intel Xeon)."]}